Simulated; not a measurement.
{"formula": "Rb2TlTaO4", "space_group": "I-4", "property": "refractive index and optical absorption", "method": {"name": "r²SCAN by independent particles, moved to HSE06's gap, without excitons, local fields, phonons or spin–orbit coupling", "program": "dft", "known_error": "In our tests on 54 crystals with direct gaps over 1.2 eV, it missed the refractive index measured below the gap by 3% on average, while Abbe numbers were about a quarter too high, and absorption near the edge was often only half the measured."}, "notes": ["If p, d or f levels of Tl form a band edge, spin–orbit coupling mixes them, which can brighten a weak or forbidden transition, though not one that parity forbids, and can shrink the spread between polarisations.", "The onsets share the error of HSE06's gap. In our tests on 25 oxides of early transition metals to which it gave 2 to 4 eV, HSE06 missed the measured gap, mostly an edge of absorption, by 0.4 eV on average, and was usually too wide.", "Coordinates of k are in the reciprocal axes of the conventional cell.", "The remaining notes are on the crystal's structure and ground state.", "In a wide-gap oxide of Ti, V, Nb, Ta, Mo or W, the gap in r²SCAN is typically 0 to 15% below the measured edge of absorption, by our tests.", "With spin–orbit coupling a gap in r²SCAN is usually too narrow, so it needn't be nearer the real one than the gap without."], "caution": "Some of these results are doubtful; see the notes after them.", "structure": {"cell": {"a": 6.815, "c": 7.648}, "sites": [["Rb", "2a", 0, 0, 0], ["Rb", "2c", 0, 0.5, 0.25], ["Tl", "2b", 0, 0, 0.5], ["Ta", "2d", 0, 0.5, 0.75], ["O", "8g", 0.1521, 0.3364, 0.6106]], "relaxed_in": "r²SCAN", "starting_structure": "a calculated one from the Alexandria database"}, "values": {"refractive_index_at_long_wavelengths": 1.83, "electronic_permittivity": 3.34, "refractive_index_at_589_nm": 1.87, "refractive_index_at_589_nm_by_polarisation": {"across c": 1.88, "along c": 1.87}, "birefringence_at_long_wavelengths": 0.015, "birefringence_at_589_nm": 0.007, "abbe_number": 24, "onset_of_direct_absorption_at_1_per_μm_eV": 3.97, "onset_above_band_gap_eV": 0.21, "onset_of_direct_absorption_at_10_per_μm_eV": 4.09, "direct_absorption_at_589_nm_per_μm": 0, "efficiency_of_an_ideal_solar_cell_0.5_μm_thick_by_direct_absorption_percent": 0.0}, "ground_state": {"method": "r²SCAN", "program": "dft", "energy_above_hull_meV_per_atom": 71, "magnetic_order": "none"}, "notes_on_the_results": {"notes": ["Every transition is moved up by 0.70 eV, which makes the least direct gap 3.97 eV, as in HSE06. The band gap in HSE06 is 3.77 eV, and without phonons nothing is absorbed between the two.", "The transition across r²SCAN's least direct gap, at a point near k = (0, 0, 0.48), is weak: its Kane energy 2|p|²/m is 0.54 eV, as a mean over polarisations (0.00 across c and 1.6 along c). The first transition at that point whose mean Kane energy is 1 eV or more lies 2.38 eV higher.", "Some polarisation reaches 1 per μm at 3.97 eV, and at 4.06 eV all of them do, a spread of 0.08 eV. By axis, it is first reached at 4.06 eV across c and 3.97 eV along c.", "Up to 11 eV, the mean ε₂, smoothed by 0.1 eV, has 5 peaks, of which the lowest in energy and the most prominent are 1.3 at 4.2 eV, 2.6 at 5.5 eV, 3.2 at 7.1 eV and 5.3 at 7.8 eV.", "Spin–orbit coupling, which is left out, narrows the least direct gap by 0.11 eV, and may move the onsets by as much."]}, "run_times": {"this_property": ["HSE06 single point with band energies (8 atoms, 3×3×3 k-mesh, bands at 6 k-points): 11 s on 16 vCPUs (Intel Xeon).", "r²SCAN single point with independent-particle optics (8 atoms, 96 k-points, 48-point k-mesh for the optics, 73 bands, k·p interpolation between the k-points): 45 s on 4 vCPUs (Intel Xeon).", "r²SCAN single point with independent-particle optics (8 atoms, 96 k-points, 1 k-point for the optics, 21 empty bands): 19 s on 4 vCPUs (Intel Xeon).", "Together these used 7.2 vCPU-minutes."]}}